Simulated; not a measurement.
{"formula": "Tl3Bi2NpSe6", "space_group": "C2/m", "property": "magnetic ordering temperature, exchange couplings and magnons", "method": {"name": "r²SCAN linear response, with a classical Monte Carlo", "program": "The DFT code and UppASD 6.0.2", "known_error": "Our tests had too few crystals with such spins to give its error."}, "notes": ["These values belong to the calculated collinear order, which may well not be the real one, and another order would have others.", "The spins are turned slightly, with all the electrons free to relax, and the energy is mapped on E = −Σ J e·e over pairs of unit vectors, so a positive J favours parallel spins.", "The response is on a k-mesh of 60 points, with 252 empty bands and a smearing of 0.05 eV.", "The Curie–Weiss temperature is much rougher than an ordering temperature, and can have the wrong sign where couplings compete.", "With the same couplings, quantum spins S would have mean-field and Curie–Weiss temperatures (S + 1)/S times as large as these classical ones.", "The remaining notes are on the crystal's structure and ground state.", "A partly filled 5f shell has several states in r²SCAN, and a calculation can end in one that is up to 0.1 eV per atom above the lowest, with another gap and another ranking of the magnetic orders.", "The ground state's moments on neptunium are the spins alone, without the orbital moments that spin–orbit coupling brings. The real moments on neptunium, and their order, may be quite different, or they may vanish.", "r²SCAN puts the filled 5f levels of neptunium too high and the empty ones too low, so the real gap may be much wider than r²SCAN's.", "The ground state's band edges weren't searched for again with spin–orbit coupling, so its gap with that may be too wide. The ground state's two gaps alone don't show whether spin–orbit coupling has inverted the bands.", "With spin–orbit coupling a gap in r²SCAN+rVV10 is usually too narrow, unless the bands are inverted, so it needn't be nearer the real one than the gap without.", "r²SCAN+rVV10 can choose the wrong magnetic order, or give one to a crystal that really has none."], "caution": "Some of these results are doubtful; see the notes after them.", "values": {"neel_temperature_K": null}, "structure": {"cell": {"a": 7.354, "b": 12.735, "c": 8.007, "beta": 107.86}, "sites": [["Tl", "2a", 0, 0, 0], ["Tl", "4g", 0, 0.334, 0], ["Bi", "4h", 0, 0.1664, 0.5], ["Np", "2d", 0, 0.5, 0.5], ["Se", "4i", 0.2394, 0, 0.7149], ["Se", "8j", 0.2385, 0.3338, 0.7167]], "relaxed_in": "r²SCAN+rVV10", "starting_structure": "a calculated one from the Alexandria database"}, "ground_state": {"method": "r²SCAN+rVV10", "program": "dft", "energy_above_hull_meV_per_atom": 3, "magnetic_order": "antiferromagnetic", "kind_of_order_is_decided_in_this_method": false}, "notes_on_the_results": {"notes": ["Because of the f moments of Np, none of the figures below is given as a value.", "In this calculation it is an insulator. Its spins are Np 4.00 μB, with what they induce around them. Spin–orbit coupling is left out, and the functional describes the f moments of Np badly, so what follows may be far from the truth.", "The chief couplings in meV, each with the first atom's number of such neighbours and how their spins lie: Np–Np −0.16 (6 at 7.35 Å, 67% opposed), −0.02 (2 at 8.01 Å, parallel), −0.06 (2 at 9.06 Å, opposed), −0.09 (4 at 10.01 Å, half opposed).", "All of one atom's couplings add up to: Np +0.40 meV. In such a sum each counts as positive where it favours this order. The model fades them out between 7 and 14 Å, and each sum is of the faded ones, though the chief couplings are given whole. Pairs that the crystal's symmetry relates have different couplings in this order, which no Heisenberg model on a rigid lattice would give. The couplings are therefore averaged, and then add up to: Np +0.38 meV. In the model, parallel spins lie 0.85 meV per spin above this order, with the structure held.", "Cooled in UppASD, the model ends in a spiral or canted state, 0.12 meV per spin below this order. That gain is 39.6% of the cooled state's energy. In that state the Np–Np pairs at 7.35 Å that are parallel in this order have a mean cosine of −0.38, and the Np–Np pairs at 7.35 Å that are opposed in this order have a mean cosine of −0.54. That is for the averaged couplings. With those that were calculated, a small turn lowers this order's energy markedly, so a canted state or another order may lie lower.", "In a classical Monte Carlo (UppASD) the cooled state orders at 1.4 K, against 2.4 K in mean field. That state isn't the collinear order that was calculated. Couplings from small turns may not hold so far from the calculated order, so they suggest only that turning some spins would lower it. The order's stiffness depends on distant couplings, which fade out of the model between 7 and 14 Å, so the Monte Carlo's figure is rough. The Curie–Weiss temperature is −5.1 K for these classical spins.", "In our tests this response put near neighbours' couplings up to about 4 meV too far in favour of the order that it started from. With couplings as weak as these, that can decide whether the order is stable, and raise its temperature and its magnons' energies and speeds.", "The remaining notes are on the crystal's structure and ground state.", "The magnetic order is undecided, since the orders that were compared may have ended in different structures or states."]}, "run_times": {"this_property": ["r²SCAN single point (24 atoms, 24 k-points, spin-polarised, light settings): 47 s on 16 vCPUs (Intel Xeon).", "r²SCAN single point with exchange couplings (24 atoms, 60 k-points, spin-polarised): 16 min on 32 vCPUs (Intel Xeon).", "UppASD, classical Heisenberg Monte Carlo temperature scan with the model's ground state (2 spins and 30 couplings per cell, supercells of some thousands of spins): 41 s on 16 vCPUs (Intel Xeon).", "Together these used 9.0 vCPU-hours."]}}